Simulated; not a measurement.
{"formula": "TiNbRu2", "space_group": "P4/mmm", "property": "Bader charges", "method": {"name": "r²SCAN, with Bader's analysis of the density", "program": "our DFT code", "known_error": "In our tests on over 100 crystals, our DFT code's and VASP's mean charges of an element differed by 0.01 e in the median, and by about 0.3 e at most, in perchlorates, where our DFT code's match a calculation with all the electrons."}, "notes": ["A Bader charge is not an oxidation state: in a salt it's usually smaller, and in an alloy it also counts how the atoms share the space.", "Our own script averages the atoms' charges, and gives any maximum of the density on a bond between two like atoms of a non-metal or metalloid to those atoms.", "Electrons between the atoms, as in an electride, count as an atom's unless the density has a maximum there."], "structure": {"cell": {"a": 3.083, "c": 6.329}, "sites": [["Ti", "1a", 0, 0, 0], ["Nb", "1b", 0, 0, 0.5], ["Ru", "2h", 0.5, 0.5, 0.2368]], "relaxed_in": "r²SCAN", "starting_structure": "a calculated one from the Alexandria database"}, "values": {"mean_charges_e": {"Ti": 1.45, "Nb": 1.09, "Ru": -1.27}, "mean_basin_volumes_Å3": {"Ti": 9.1, "Nb": 13.4, "Ru": 18.9}}, "ground_state": {"method": "r²SCAN", "program": "our DFT code", "energy_above_hull_meV_per_atom": 29, "magnetic_order": "none"}, "run_times": {"this_property": ["Our DFT code, r²SCAN single point with Bader charges (4 atoms, 3,388 k-points): 15 s on 4 vCPUs (AMD EPYC)."]}}